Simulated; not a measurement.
{"formula": "CrRu4Al3", "space_group": "I4/mmm", "property": "orbital make-up of the electronic states", "method": {"name": "r²SCAN, with Löwdin's projections of the states", "program": "our DFT code", "known_error": "In our tests on 61 crystals, our DFT code and VASP agreed within 0.05 eV on a centre and 1 point on a share nine times in ten, but another choice of orbitals often changes a share by 10 to 60% of itself, and typically moves a centre by 0.1 eV, or by 0.3 for an early metal's d and 0.7 for a metal's p."}, "notes": ["Our DFT code projects the states on free atoms' orbitals, made orthogonal by Löwdin's method, and our own script averages over energy, so counts and shares are approximate.", "A shell's centre is the mean energy of the middle 80% of its filled states, over all its element's atoms, and its marks are the means around their 10% and 90% points. Its count includes its share of the bonds, so a formally empty shell has one too.", "Energies are from the Fermi level, and states are counted down to −12 eV, or −17 for Cr 3d and Al 3p. A shell may have gaps between its marks, so its centre is a mean and needn't be a level. Weight in a distant band can pull a mark far out, and the centre too.", "Densities of states are of both spins, and are converged to about 5%, except beside narrow peaks and in dips. Those at the Fermi level are averaged over about 0.1 eV, so beside a steep edge they take in its tail.", "The rest of the states lies in shells that aren't named, such as most elements' outer s, or in no orbital, as between the atoms. Most metals' empty p shells aren't projected on, so their neighbours' counts and shares take in part of that weight.", "The remaining notes are on the crystal's structure and ground state.", "r²SCAN puts the magnetic metals Cr, Fe and Co too low in energy beside many of their compounds, so one that has been made can seem unstable, most of all where that element is among its competing phases."], "structure": {"cell": {"a": 4.191, "c": 11.921}, "sites": [["Cr", "2a", 0, 0, 0], ["Ru", "8g", 0, 0.5, 0.1226], ["Al", "2b", 0, 0, 0.5], ["Al", "4e", 0, 0, 0.2513]], "relaxed_in": "r²SCAN", "starting_structure": "a guess, made by putting other elements into another crystal's structure, and relaxing or resizing it with learned potentials"}, "values": {"filled_shells": {"Cr 3d": {"electrons_per_atom": 4.9, "centre_eV": -2.82, "lower_mark_eV": -4.7, "upper_mark_eV": -0.9}, "Ru 4d": {"electrons_per_atom": 7.5, "centre_eV": -2.49, "lower_mark_eV": -5.0, "upper_mark_eV": -0.6}, "Al 3p": {"electrons_per_atom": 2.0, "centre_eV": -3.75, "lower_mark_eV": -6.9, "upper_mark_eV": -1.1}}, "states_at_the_fermi_level_per_eV_per_atom": 0.45, "mean_states_per_eV_per_atom_in_ranges_from_the_fermi_level": {"−1.5 to 0 eV": 1.0, "−0.3 to 0 eV": 0.71, "0 to 0.3 eV": 0.39, "0 to 1.5 eV": 0.78}, "shares_at_the_fermi_level_percent": {"Ru 4d": 73, "Cr 3d": 16, "Al 3p": 6, "the rest": 5}, "states_at_the_fermi_level_per_eV_per_atom_of_its_element": {"Cr 3d": 0.58, "Ru 4d": 0.66, "Al 3p": 0.076}}, "ground_state": {"method": "r²SCAN", "program": "our DFT code", "energy_above_hull_meV_per_atom": 9, "magnetic_order": "none"}, "notes_on_the_results": {"notes": ["Within 1.5 eV of the Fermi level the density of states, per eV and atom and averaged over about 0.1 eV, is highest (1.30) at +1.10 eV. It stays above half of that from +0.53 to +1.43 eV. Within 1.5 eV of the Fermi level it is lowest (0.35) at +0.15 eV."]}, "run_times": {"this_property": ["Our DFT code, r²SCAN single point with density of states (8 atoms, 9×9×9 k-mesh, 17×17×17 k-mesh for the density of states): 13 s on 16 vCPUs (AMD EPYC)."]}}